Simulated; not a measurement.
{"formula": "CuMnNpS4", "space_group": "Imma", "property": "relaxed structure and formation energy", "method": {"name": "r²SCAN", "program": "dft", "known_error": "On compounds of Pa to Cm in our tests, with or without rVV10, it missed over 50 measured formation enthalpies by 0.07 to 0.08 eV per atom and 147 volumes by 2.2% on average."}, "notes": ["A learned potential took the relaxation's first steps, and DFT finished it. No distortion of lower symmetry was looked for, except any that an order of spins or orbitals brings, so the crystal may be unstable against one.", "The values with spin–orbit coupling rest on a further run, with no atom moved and the spins started along c. All the others leave it out. With Pa to Cm we haven't tested the coupling's effect on the formation energy against measurement, and it can differ much between functionals and between programs.", "The hull is built from a list of measured and predicted phases of these elements, in the same method. Most of those were relaxed by a learned potential and then loosely by DFT, which in a few left the potential's cell as it was.", "In our tests the cohesive energies of 22 transition metals missed by 0.4 eV per atom on average, and a compound carries its elements' errors in proportion.", "In our tests the cohesive energies of Th to Cm missed by up to 1 eV per atom.", "The states at the Fermi level are averaged over about 0.1 eV.", "A label such as S1 counts that element's sites, in the structure's order.", "Our list of phases has no other structure of this formula, so none was compared.", "A partly filled 5f shell has several states in r²SCAN, and a calculation can end in one that is up to 0.1 eV per atom above the lowest, with another gap and another ranking of the magnetic orders.", "The moments on neptunium are the spins alone, without the orbital moment, which opposes the spin and is usually as large or larger. The real moments on neptunium, and their order, may be quite different, or they may vanish.", "Neptunium has no stable isotope, so this crystal is radioactive.", "Without a U, r²SCAN can turn an insulating sulfide or selenide with moments into a metal, as r²SCAN did GaV₄S₈ in our tests, though most such metals had no gap in HSE06 either.", "r²SCAN can give a metal moments that are too large, or that the real one lacks, and can choose the wrong order."], "caution": "Some of these results are doubtful; see the notes after them.", "values": {"formation_energy_eV_per_atom": -1.163, "energy_above_hull_meV_per_atom": 70, "cohesive_energy_eV_per_atom": 4.49, "band_gap_eV": 0.0, "states_at_fermi_level_per_eV_per_atom": 0.27, "unenhanced_sommerfeld_coefficient_mJ_per_K2_per_mol_of_atoms": 0.65, "density_g_per_cm3": 5.58, "volume_Å3_per_atom": 20.57, "magnetic_order": "ferromagnetic", "kind_of_order_is_decided_in_this_method": true, "net_moment_μB_per_formula_unit": 7.0, "formation_energy_with_spin_orbit_eV_per_atom": -1.159, "band_gap_with_spin_orbit_eV": 0.0, "states_at_fermi_level_with_spin_orbit_per_eV_per_atom": 0.28, "dimensions_of_bonding": 3, "is_polar": false, "nearest_neighbours_Å": {"Cu–S": 2.33, "Mn–S": 2.43, "Np–S": 2.63}, "neighbours": {"Cu": "4 S at 2.33 Å [CuS₄ tetrahedron, angles 104 to 127°]", "Mn": "6 S (2 at 2.43 and 4 at 2.57 Å) [MnS₆ octahedron]", "Np": "6 S (2 at 2.63 and 4 at 2.69 Å) [NpS₆ octahedron, angles 86 to 94°]", "S1": "1 Cu at 2.33 Å, 2 Mn at 2.57 Å and 1 Np at 2.63 Å", "S2": "1 Cu at 2.33 Å, 1 Mn at 2.43 Å and 2 Np at 2.69 Å"}, "shortest_distances_of_other_pairs_Å": {"Mn–Np": 3.67, "Mn–Mn": 3.72, "Np–Np": 3.86}, "lowest_mixture_of_other_formulas": [{"formula": "Cu2Np3S7", "space_group": "P6_3", "share_of_atoms": 0.571, "formation_energy_eV_per_atom": -1.512, "structure_is_by_analogy": true}, {"formula": "CuMn2S4", "space_group": "Fd-3m", "share_of_atoms": 0.333, "formation_energy_eV_per_atom": -0.788, "structure_is_by_analogy": true}, {"formula": "MnS", "space_group": "F-43m", "share_of_atoms": 0.095, "formation_energy_eV_per_atom": -1.12, "structure_is_from": "the Materials Project"}], "energy_above_that_mixture_meV_per_atom": 70}, "structure": {"cell": {"a": 7.431, "b": 7.723, "c": 10.034}, "sites": [["Cu", "4e", 0, 0.25, 0.6354], ["Mn", "4c", 0.25, 0.25, 0.25], ["Np", "4a", 0, 0, 0], ["S", "8h", 0, 0.0207, 0.2613], ["S", "8i", 0.2472, 0.25, 0.4925]], "relaxed_in": "r²SCAN", "before_relaxation": {"source": "a calculated one from the Alexandria database", "space_group": "Imma", "cell": {"a": 7.428, "b": 7.677, "c": 9.991}, "sites": [["Cu", "4e", 0, 0.25, 0.6367], ["Mn", "4c", 0.25, 0.25, 0.25], ["Np", "4a", 0, 0, 0], ["S", "8h", 0, 0.0234, 0.2596], ["S", "8i", 0.2496, 0.25, 0.4947]]}}, "notes_on_the_results": {"notes": ["Through its 4 S, Cu shares corners with 6 Mn and 6 Np. Through its 6 S, Mn shares edges with 2 Mn and 4 Np, and corners with 6 Cu. Through its 6 S, Np shares edges with 4 Mn and 2 Np, and corners with 6 Cu.", "The formation energy is relative to fcc Cu, antiferromagnetic δ-Mn (lower in r²SCAN than its usual form), α-Np and orthorhombic S₈.", "The MnS in the mixture lies 45 meV per atom below its usual form, which is in space group Fm-3m (COD 9008675).", "It has no gap, as the valence and conduction bands overlap, by at least 0.21 eV. r²SCAN puts the filled 5f levels of neptunium too high and the empty ones too low, which can close a gap, and then makes its magnetic order unreliable.", "With spin–orbit coupling it has no gap, as the valence and conduction bands, of both spins together, overlap by at least 0.18 eV. Without it there is none, as they overlap by at least 0.21 eV. The two overlaps come from different k-points, so a change in them needn't all be the coupling's."]}, "run_times": {"relaxation_and_ground_state": ["The learned potential PET-OMat, first guess at the structure, which DFT may not use (14 atoms): 12 s on 4 vCPUs (AMD EPYC).", "r²SCAN single point (14 atoms, 45 k-points, spin-polarised): 28 s on 4 vCPUs (AMD EPYC).", "r²SCAN single point, 13 runs (spin-polarised): from 19 s (14 atoms, 192 k-points, light settings) to 12 min (28 atoms, 192 k-points) on 16 vCPUs, summing to 36 min.", "r²SCAN single point (28 atoms, 192 k-points, spin-polarised): 11 min on 32 vCPUs (Intel Xeon).", "r²SCAN relaxation, 3 runs (spin-polarised): from 2.2 min (14 atoms, 5×5×5 k-mesh, 7 steps) to 14 min (28 atoms, 192 k-points, 8 steps) on 16 vCPUs, summing to 22 min.", "r²SCAN relaxation (28 atoms, 75 k-points, spin-polarised, 8 steps): 8.3 min on 32 vCPUs (AMD EPYC).", "r²SCAN single point with band energies, 4 runs (14 atoms, 7×7×7 k-mesh, spin-polarised): from 46 s (bands at 30 k-points) to 75 s (bands at 153 k-points) on 16 vCPUs (AMD EPYC), summing to 3.9 min.", "r²SCAN single point with density of states (14 atoms, 4×4×4 k-mesh, 8×8×8 k-mesh for the density of states, spin-polarised): 30 s on 16 vCPUs (AMD EPYC).", "r²SCAN+SOC single point with density of states (14 atoms, 4×4×4 k-mesh, 8×8×8 k-mesh for the density of states): 3.3 min on 16 vCPUs (AMD EPYC).", "r²SCAN+SOC single point with band energies (14 atoms, 4×4×4 k-mesh, bands at 18 k-points): 3.1 min on 16 vCPUs (AMD EPYC).", "Together these used 29 vCPU-hours."]}}